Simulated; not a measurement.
{"formula": "Ge7Si9", "space_group": "P1", "property": "Bader charges", "method": {"name": "r²SCAN, with Bader's analysis of the density", "program": "our DFT code", "known_error": "In our tests on over 100 crystals, our DFT code's and VASP's mean charges of an element differed by 0.01 e in the median, and by about 0.3 e at most, in perchlorates, where our DFT code's match a calculation with all the electrons."}, "notes": ["Sites are numbered by element in the order of the structure's list, and are given only where an element's atoms differ by 0.05 e or more.", "A Bader charge is not an oxidation state: in a salt it's usually smaller, and in an alloy it also counts how the atoms share the space.", "Our own script averages the atoms' charges, and gives any maximum of the density on a bond between two like atoms of a non-metal or metalloid to those atoms."], "structure": {"cell": {"a": 7.827, "b": 7.831, "c": 11.07, "alpha": 90, "beta": 89.99, "gamma": 90}, "sites": [["Ge", "1a", 0, 0, 0], ["Ge", "1a", 0.0003, 0.4942, 0.4994], ["Ge", "1a", 0.2482, 0.494, 0.1236], ["Ge", "1a", 0.2503, 0.7521, 0.2481], ["Ge", "1a", 0.252, 0.4981, 0.6296], ["Ge", "1a", 0.4953, 0.2483, 0.3771], ["Ge", "1a", 0.4953, 0.7504, 0.8791], ["Ge", "1a", 0.4992, 0.7494, 0.3796], ["Ge", "1a", 0.7463, 0.4941, 0.627], ["Ge", "1a", 0.748, 0.7494, 0.2465], ["Ge", "1a", 0.75, 0.0039, 0.6256], ["Ge", "1a", 0.7519, 0.2483, 0.249], ["Ge", "1a", 0.7519, 0.7495, 0.7528], ["Ge", "1a", 0.9991, 0.7532, 0.3768], ["Si", "1a", 0.0028, 0.0035, 0.502], ["Si", "1a", 0.0027, 0.2447, 0.3744], ["Si", "1a", 0.0027, 0.7469, 0.8764], ["Si", "1a", 0.2466, 0.2457, 0.2506], ["Si", "1a", 0.2465, 0.752, 0.7517], ["Si", "1a", 0.2483, 0.0001, 0.6282], ["Si", "1a", 0.2499, 0.246, 0.7538], ["Si", "1a", 0.2518, 0.0035, 0.1251], ["Si", "1a", 0.4957, 0, 0.5045], ["Si", "1a", 0.4984, 0.0037, 0.0024], ["Si", "1a", 0.498, 0.4978, 0.5021], ["Si", "1a", 0.4991, 0.2478, 0.8766], ["Si", "1a", 0.5008, 0.4945, 1.0001], ["Si", "1a", 0.7465, 0, 0.1228], ["Si", "1a", 0.7483, 0.2483, 0.7551], ["Si", "1a", 0.7499, 0.4978, 0.1213], ["Si", "1a", 0.9975, 0.498, 0.9975], ["Si", "1a", 0.9992, 0.2511, 0.8742]], "relaxed_in": "r²SCAN", "starting_structure": "a calculated one from the Open Quantum Materials Database"}, "values": {"mean_charges_e": {"Ge": -0.21, "Si": 0.16}, "charges_of_unlike_sites_e": {"Ge1": -0.35, "Ge2": -0.09, "Ge3": -0.27, "Ge4": -0.1, "Ge5": -0.28, "Ge6": -0.27, "Ge7": -0.27, "Ge8": -0.18, "Ge9": -0.2, "Ge10": -0.18, "Ge11": -0.28, "Ge12": -0.27, "Ge13": -0.1, "Ge14": -0.09, "Si1": 0.17, "Si2": 0.19, "Si3": 0.18, "Si4": 0.19, "Si5": 0.17, "Si6": 0.03, "Si7": 0.08, "Si8": 0.18, "Si9": 0.26, "Si10": 0.1, "Si11": 0.38, "Si12": 0.02, "Si13": 0.17, "Si14": 0.26, "Si15": 0.18, "Si16": 0.17, "Si17": 0.1, "Si18": 0.09}, "mean_basin_volumes_Å3": {"Ge": 22.8, "Si": 19.9}}, "ground_state": {"method": "r²SCAN", "program": "our DFT code", "energy_above_hull_meV_per_atom": 9, "magnetic_order": "none"}, "notes_on_the_results": {"notes": ["The remaining notes are on the crystal's structure and ground state.", "At its size, the gap in r²SCAN is typically 20 to 40% too narrow, by our tests, and can be under half the real one."]}, "run_times": {"this_property": ["Our DFT code, r²SCAN single point with Bader charges (32 atoms, 64 k-points): 70 s on 16 vCPUs (AMD EPYC)."]}}